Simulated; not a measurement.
{"formula": "AuInSe2", "space_group": "P-1", "property": "band gap", "method": {"name": "HSE06, without phonons or spin–orbit coupling, but for the values that name the coupling", "program": "dft", "known_error": "In our tests on 150 semiconductors to which it gave 1 to 4 eV, HSE06 missed the measured gap by 0.3 eV on average, and was up to about 1 eV too narrow in ionic ones."}, "notes": ["HSE06's band edges were sought on its k-mesh, at points where the ground state's bands lie at or near their edges, and where its own levels pointed to a narrower gap. So a place that symmetry doesn't fix is usually taken from those bands, and is only rough.", "The change that spin–orbit coupling makes to the gap is from HSE06 made self-consistent with it.", "Coordinates of k are in the reciprocal axes of the conventional cell."], "caution": "The crystal's structure or ground state is in some doubt; see the notes after the results.", "values": {"band_gap_eV": 1.58, "gap_type": "indirect", "valence_top_at": "near k = (0.02, 0.13, 0.3)", "conduction_bottom_at": "near k = (−0.06, 0.16, 0.08)", "least_direct_gap_eV": 1.69, "least_direct_gap_at": "near k = (−0.05, 0.11, 0.09)", "band_gap_with_spin_orbit_eV": 1.56, "least_direct_gap_with_spin_orbit_eV": 1.68}, "structure": {"cell": {"a": 4.216, "b": 6.688, "c": 7.725, "alpha": 87.94, "beta": 100.09, "gamma": 87.39}, "sites": [["Au", "2i", 0.2294, 0.0428, 0.2433], ["In", "2i", 0.5328, 0.6586, 0.1938], ["Se", "2i", -0.0836, 0.2671, 0.6146], ["Se", "2i", 0.3823, 0.7355, 0.8528]], "relaxed_in": "r²SCAN+rVV10", "starting_structure": "a calculated one from the Alexandria database"}, "ground_state": {"method": "r²SCAN+rVV10", "program": "dft", "energy_above_hull_meV_per_atom": 62, "band_gap_eV": 1.15, "band_gap_with_spin_orbit_eV": 1.14, "magnetic_order": "none"}, "notes_on_the_results": {"notes": ["At their nearest, the two edges' k-points lie 0.23 Å⁻¹ apart.", "The remaining notes are on the crystal's structure and ground state.", "The crystal's relaxation moved far from the starting structure.", "Another structure of this formula, one from OQMD in space group I-42m, lies 46 meV per atom below the crystal."]}, "run_times": {"this_property": ["HSE06 single point with band energies, 2 runs (8 atoms): 10 s (16 k-points, bands at 3 k-points) and 51 s (72 k-points, bands at 5 k-points) on 16 vCPUs (Intel Xeon).", "HSE06+SOC single point with band energies (8 atoms, 16 k-points, bands at 3 k-points): 2.2 min on 16 vCPUs (Intel Xeon).", "Together these used 51 vCPU-minutes."]}}